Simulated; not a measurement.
{"formula": "CaAl2SiN4", "space_group": "Pmn2_1", "property": "effective masses", "method": {"name": "r²SCAN without spin–orbit coupling or phonons, as the bare bands' conductivity masses, averaged over each edge's carriers at 300 K", "program": "The DFT code and BoltzTraP2 26.3.1", "known_error": "We have no test on bands as narrow as its holes', whose masses depend strongly on the functional, and whose real carriers often hop as small polarons, while in our tests the electrons' masses of 12 semiconductors were 8% off HSE06's."}, "notes": ["A carrier's mass is the harmonic mean over directions.", "The distance to the next band is the least at one k-point, among the states within 0.1 eV of the edge.", "Coordinates of k are in the reciprocal axes of the conventional cell.", "The remaining notes are on the crystal's structure and ground state.", "The gap in r²SCAN is typically 20 to 30% too narrow, by our tests."], "structure": {"cell": {"a": 6.695, "b": 5.359, "c": 5.097}, "sites": [["Ca", "2a", 0, 0.17, 0], ["Al", "4b", 0.2487, 0.3364, 0.4801], ["Si", "2a", 0, 0.8059, 0.4777], ["N", "2a", 0, 0.1369, 0.5259], ["N", "2a", 0, 0.7546, 0.1369], ["N", "4b", 0.2034, 0.656, 0.6167]], "relaxed_in": "r²SCAN", "starting_structure": "a calculated one from the Alexandria database"}, "values": {"electron_mass_mₑ": 0.44, "electron_masses_by_direction_mₑ": {"along a": 0.38, "along c": 0.46, "along b": 0.51}, "electron_density_of_states_mass_mₑ": 0.43, "effective_density_of_conduction_states_at_300_K_per_cm3": 7e+18, "conduction_bottom_at": "Γ", "distance_to_the_next_conduction_band_eV": 0.95, "hole_mass_mₑ": 5.2, "hole_masses_by_direction_mₑ": {"along a": 2.9, "along c": 8.3, "along b": 8.7}, "hole_density_of_states_mass_mₑ": 7.4, "effective_density_of_valence_states_at_300_K_per_cm3": 5.1e+20, "valence_top_at": "near k = (0, 0.5, 0.17)", "distance_to_the_next_valence_band_eV": 0.15}, "ground_state": {"method": "r²SCAN", "program": "dft", "energy_above_hull_meV_per_atom": 91, "magnetic_order": "none"}, "run_times": {"this_property": ["r²SCAN single point with band energies, 3 runs (16 atoms, 54 k-points): from 10 s (bands at 1 k-point) to 20 s (bands at 63 k-points) on 4 vCPUs (AMD EPYC), summing to 44 s.", "r²SCAN single point with band energies, 4 runs (16 atoms, 54 k-points): from 11 s (bands at 191 k-points) to 16 s (bands at 285 k-points) on 16 vCPUs (AMD EPYC), summing to 56 s.", "BoltzTraP2, band interpolation and Boltzmann transport (16 atoms, 5 bands, 534 irreducible k-points): 33 s on 4 vCPUs (AMD EPYC).", "Together these used 20 vCPU-minutes."]}}